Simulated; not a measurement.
{"formula": "Y2Co2Si2C", "space_group": "C2/m", "property": "relaxed structure and formation energy", "method": {"name": "r²SCAN", "program": "dft", "known_error": "On magnetic metals in our tests, it missed measured formation enthalpies by 0.08 eV per atom and volumes by 2% on average. Its competing phases and elements may have used one too. Put on one zero, their energies agreed within 0.13 meV per atom in nine of ten, but about one magnetic run in fifty ended in another state."}, "notes": ["A learned potential took the relaxation's first steps, and DFT finished it. No distortion of lower symmetry was looked for, except any that an order of spins or orbitals brings, so the crystal may be unstable against one.", "The hull is built from a list of measured and predicted phases of these elements, in the same method. Most of those were relaxed by a learned potential and then loosely by DFT, which in a few left the potential's cell as it was.", "In our tests the cohesive energies of 22 transition metals missed by 0.4 eV per atom on average, and a compound carries its elements' errors in proportion.", "The states at the Fermi level are averaged over about 0.1 eV.", "Our list of phases has no other structure of this formula, so none was compared.", "r²SCAN puts the magnetic metals Cr, Fe and Co too low in energy beside many of their compounds, so one that has been made can seem unstable, most of all where that element is among its competing phases. In our tests, the formation energies of CoSb, Co₂P, Zr₂Co, HfCo₂, FeGe, FeSi and Cr₃Si lay about 0.1 to 0.2 eV per atom above measured ones, but those of Pt's alloys with Cr or Fe (CrPt₃, FePt, FePt₃ and Fe₃Pt) lay about as far below.", "r²SCAN can give a metal moments that are too large, or that the real one lacks, and can choose the wrong order."], "structure": {"cell": {"a": 10.583, "b": 3.884, "c": 6.789, "beta": 129.98}, "sites": [["Y", "4i", 0.438, 0, 0.703], ["Co", "4i", 0.1983, 0, 0.089], ["Si", "4i", 0.158, 0, 0.7091], ["C", "2a", 0, 0, 0]], "relaxed_in": "r²SCAN", "before_relaxation": {"source": "a calculated one from the Open Quantum Materials Database", "space_group": "C2/m", "cell": {"a": 10.568, "b": 3.876, "c": 6.8, "beta": 129.57}, "sites": [["Y", "4i", 0.4361, 0, 0.7019], ["Co", "4i", 0.1982, 0, 0.0873], ["Si", "4i", 0.157, 0, 0.7055], ["C", "2a", 0, 0, 0]]}}, "values": {"formation_energy_eV_per_atom": -0.678, "energy_above_hull_meV_per_atom": 0, "cohesive_energy_eV_per_atom": 5.63, "band_gap_eV": 0.0, "states_at_fermi_level_per_eV_per_atom": 0.5, "unenhanced_sommerfeld_coefficient_mJ_per_K2_per_mol_of_atoms": 1.19, "density_g_per_cm3": 5.65, "volume_Å3_per_atom": 15.28, "magnetic_order": "antiferromagnetic", "kind_of_order_is_decided_in_this_method": true, "net_moment_μB_per_formula_unit": 0.0, "dimensions_of_bonding": 3, "is_polar": false, "nearest_neighbours_Å": {"Co–C": 1.77, "Co–Si": 2.3, "Y–C": 2.56}, "neighbours": {"Y": "2 C at 2.56 Å (99° apart), 5 Si (1 at 2.99, 2 at 3.00 and 2 at 3.01 Å), 6 Co at 2.99 to 3.23 Å and 3 Y (1 at 3.34 and 2 at 3.62 Å) [1 more Si at 3.50 Å]", "Co": "1 C at 1.77 Å, 3 Si (2 at 2.30 and 1 at 2.33 Å), 2 Co at 2.85 Å and 6 Y at 2.99 to 3.23 Å", "Si": "3 Co (2 at 2.30 and 1 at 2.33 Å), 1 Si at 2.65 Å and 5 Y (1 at 2.99, 2 at 3.00 and 2 at 3.01 Å) [1 more Y at 3.50 Å]", "C": "2 Co at 1.77 Å (180° apart) and 4 Y at 2.56 Å [CCo₂Y₄ octahedron, angles 81 to 99°]"}, "lowest_mixture_of_other_formulas": [{"formula": "YCo2Si2", "space_group": "I4/mmm", "share_of_atoms": 0.536, "formation_energy_eV_per_atom": -0.76, "structure_is_from": "the Materials Project"}, {"formula": "Y3C4", "space_group": "P4/mnc", "share_of_atoms": 0.25, "formation_energy_eV_per_atom": -0.475, "structure_is_from": "the Materials Project"}, {"formula": "YCoSi", "space_group": "P4/nmm", "share_of_atoms": 0.214, "formation_energy_eV_per_atom": -0.702, "structure_is_by_analogy": true}], "energy_above_that_mixture_meV_per_atom": -1}, "notes_on_the_results": {"notes": ["The formation energy is relative to hcp Y (ferromagnetic in r²SCAN, unlike the real metal; the moments lower it by about 40 meV per atom), ferromagnetic fcc Co (lower in r²SCAN than its usual form), diamond Si and graphite.", "The relaxed crystal is itself among the listed phases, one from OQMD."]}, "run_times": {"relaxation_and_ground_state": ["The learned potential PET-OMat, first guess at the structure, which DFT may not use (7 atoms): 9 s on 4 vCPUs (Intel Xeon).", "r²SCAN single point, 4 runs (7 atoms): from 11 s (360 k-points, light settings) to 30 s (360 k-points, spin-polarised, light settings) on 4 vCPUs (AMD EPYC), summing to 70 s.", "r²SCAN single point, 13 runs (spin-polarised): from 12 s (14 atoms, 180 k-points, light settings) to 35 s (14 atoms, 576 k-points) on 16 vCPUs (AMD EPYC), summing to 4.7 min.", "r²SCAN relaxation, 2 runs (spin-polarised, 6 steps): 22 s (7 atoms, 360 k-points) and 39 s (14 atoms, 180 k-points) on 16 vCPUs (AMD EPYC).", "r²SCAN single point with band energies (14 atoms, 576 k-points, bands at 345 k-points, spin-polarised): 56 s on 16 vCPUs (AMD EPYC).", "Together these used 1.9 vCPU-hours."]}}